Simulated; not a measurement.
{"formula": "Fe6Co", "space_group": "I4/mmm", "property": "relaxed structure and formation energy", "method": {"name": "r²SCAN", "program": "dft", "known_error": "On magnetic metals in our tests, it missed measured formation enthalpies by 0.08 eV per atom and volumes by 2% on average. Its competing phases and elements may have used one too. Put on one zero, their energies agreed within 0.13 meV per atom in nine of ten, but about one magnetic run in fifty ended in another state."}, "notes": ["A learned potential took the relaxation's first steps, and DFT finished it. No distortion of lower symmetry was looked for, except any that an order of spins or orbitals brings, so the crystal may be unstable against one.", "The hull is built from a list of measured and predicted phases of these elements, in the same method. Most of those were relaxed by a learned potential and then loosely by DFT, which in a few left the potential's cell as it was.", "In our tests the cohesive energies of 22 transition metals missed by 0.4 eV per atom on average, and a compound carries its elements' errors in proportion.", "The states at the Fermi level are averaged over about 0.1 eV.", "A label such as Fe1 counts that element's sites, in the structure's order.", "The formation energy is relative to ferromagnetic bcc Fe and ferromagnetic fcc Co (lower in r²SCAN than its usual form).", "r²SCAN puts the magnetic metals Cr, Fe and Co too low in energy beside many of their compounds, so one that has been made can seem unstable, most of all where that element is among its competing phases. In our tests, the formation energies of CoSb, Co₂P, Zr₂Co, HfCo₂, FeGe, FeSi and Cr₃Si lay about 0.1 to 0.2 eV per atom above measured ones, but those of Pt's alloys with Cr or Fe (CrPt₃, FePt, FePt₃ and Fe₃Pt) lay about as far below.", "r²SCAN can give a metal moments that are too large, or that the real one lacks, and can choose the wrong order."], "structure": {"cell": {"a": 2.841, "c": 20.128}, "sites": [["Fe", "4e", 0, 0, 0.1426], ["Fe", "4e", 0, 0, 0.286], ["Fe", "4e", 0, 0, 0.4305], ["Co", "2a", 0, 0, 0]], "relaxed_in": "r²SCAN", "before_relaxation": {"source": "a calculated one from the Alexandria database", "space_group": "I4/mmm", "cell": {"a": 2.843, "c": 19.973}, "sites": [["Fe", "4e", 0, 0, 0.1433], ["Fe", "4e", 0, 0, 0.2858], ["Fe", "4e", 0, 0, 0.4292], ["Co", "2a", 0, 0, 0]]}}, "values": {"formation_energy_eV_per_atom": -0.076, "energy_above_hull_meV_per_atom": 2, "cohesive_energy_eV_per_atom": 4.75, "band_gap_eV": 0.0, "states_at_fermi_level_per_eV_per_atom": 0.59, "unenhanced_sommerfeld_coefficient_mJ_per_K2_per_mol_of_atoms": 1.38, "density_g_per_cm3": 8.06, "volume_Å3_per_atom": 11.6, "magnetic_order": "ferromagnetic", "kind_of_order_is_decided_in_this_method": true, "net_moment_μB_per_formula_unit": 17.73, "dimensions_of_bonding": 3, "is_polar": false, "nearest_neighbours_Å": {"Fe–Co": 2.45, "Fe–Fe": 2.47}, "neighbours": {"Fe1": "13 Fe (8 at 2.47 to 2.49 and 5 at 2.84 to 2.89 Å) and 1 Co at 2.87 Å", "Fe2": "14 Fe (8 at 2.47 to 2.48 and 6 at 2.84 to 2.91 Å)", "Fe3": "4 Co at 2.45 Å and 10 Fe (4 at 2.49 and 6 at 2.80 to 2.91 Å)", "Co": "10 Fe (8 at 2.45 and 2 at 2.87 Å) and 4 Co at 2.84 Å"}, "lowest_mixture_of_other_formulas": [{"formula": "Fe4Co", "space_group": "I4/mmm", "share_of_atoms": 0.714, "formation_energy_eV_per_atom": -0.109, "structure_is_from": "Alexandria"}, {"formula": "Fe", "share_of_atoms": 0.286}], "energy_above_that_mixture_meV_per_atom": 2}, "notes_on_the_results": {"notes": ["Another structure of this formula, one from Alexandria in space group R-3m, lies 6 meV per atom above the crystal."]}, "run_times": {"relaxation_and_ground_state": ["The learned potential PET-OMat, first guess at the structure, which DFT may not use (7 atoms): 9 s on 4 vCPUs (AMD EPYC).", "r²SCAN single point, 23 runs: from 8 s (7 atoms, 128 k-points, spin-polarised) to 30 s (14 atoms, 200 k-points, spin-polarised, light settings) on 4 vCPUs (AMD EPYC), summing to 7.7 min.", "r²SCAN single point, 10 runs (spin-polarised): from 6 s (14 atoms, 196 k-points, light settings) to 31 s (28 atoms, 144 k-points, light settings) on 16 vCPUs (AMD EPYC), summing to 2.1 min.", "r²SCAN relaxation, 4 runs (spin-polarised): from 11 s (7 atoms, 484 k-points, 6 steps) to 46 s (14 atoms, 315 k-points, 8 steps) on 16 vCPUs (AMD EPYC), summing to 1.7 min.", "r²SCAN single point, 4 runs (7 atoms, 400 k-points, spin-polarised, light settings): 2.7 to 3.5 min each on 4 vCPUs (AMD EPYC), summing to 12 min.", "r²SCAN single point, 5 runs (14 atoms, 200 k-points, spin-polarised, light settings): 73 s to 3.3 min each on 16 vCPUs (AMD EPYC), summing to 12 min.", "r²SCAN single point, with its SCF unconverged, 5 runs (14 atoms, 200 k-points, spin-polarised, light settings): 3.9 to 5.4 min each on 4 vCPUs (AMD EPYC), summing to 24 min.", "r²SCAN single point with band energies (7 atoms, 1,152 k-points, bands at 245 k-points, spin-polarised): 16 s on 16 vCPUs (AMD EPYC).", "Together these used 7.2 vCPU-hours."]}}